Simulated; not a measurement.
{"formula": "Sr2P7Br", "space_group": "P2_1/m", "property": "refractive index and optical absorption", "method": {"name": "r²SCAN by independent particles, moved to HSE06's gap, without excitons, local fields, phonons or spin–orbit coupling", "program": "dft", "known_error": "In our tests on 54 crystals with direct gaps over 1.2 eV, it missed the refractive index measured below the gap by 3% on average, while Abbe numbers were about a quarter too high, and absorption near the edge was often only half the measured."}, "notes": ["Local fields, which are strong in a molecule or a molecular ion, would lower the index most along its bonds, and can halve the birefringence.", "The onsets share the error of HSE06's gap. In our tests on 150 semiconductors to which it gave 1 to 4 eV, HSE06 missed the measured gap by 0.3 eV on average, and was up to about 1 eV too narrow in ionic ones.", "Coordinates of k are in the reciprocal axes of the conventional cell.", "The remaining notes are on the crystal's structure and ground state.", "The gap in r²SCAN is typically 20 to 30% too narrow, by our tests."], "structure": {"cell": {"a": 6.215, "b": 6.776, "c": 11.486, "beta": 95.01}, "sites": [["Sr", "2e", 0.0771, 0.25, 0.3493], ["Sr", "2e", 0.2837, 0.25, 0.9532], ["P", "2e", 0.4828, 0.25, 0.5486], ["P", "2e", 0.8278, 0.25, 0.5879], ["P", "2e", 0.8312, 0.25, 0.7785], ["P", "4f", 0.3477, 0.0763, 0.6898], ["P", "4f", 0.3791, 0.5023, 0.1918], ["Br", "2e", 0.8692, 0.25, 0.0887]], "relaxed_in": "r²SCAN", "starting_structure": "a guess, made by putting other elements into another crystal's structure, and relaxing or resizing it with learned potentials"}, "values": {"refractive_index_at_long_wavelengths": 2.66, "electronic_permittivity": 7.09, "refractive_index_at_589_nm": 2.92, "refractive_index_at_589_nm_by_polarisation": {"at 21° from c": 2.83, "at 26° from a": 2.94, "along b": 2.97}, "birefringence_at_long_wavelengths": 0.079, "birefringence_at_589_nm": 0.14, "abbe_number": null, "onset_of_direct_absorption_at_1_per_μm_eV": 2.62, "onset_above_band_gap_eV": 0.46, "onset_of_direct_absorption_at_10_per_μm_eV": 2.89, "direct_absorption_at_589_nm_per_μm": 0, "efficiency_of_an_ideal_solar_cell_0.5_μm_thick_by_direct_absorption_percent": 8.4}, "ground_state": {"method": "r²SCAN", "program": "dft", "energy_above_hull_meV_per_atom": 7, "magnetic_order": "none"}, "notes_on_the_results": {"notes": ["Every transition is moved up by 0.48 eV, which makes the least direct gap 2.52 eV, as in HSE06. The band gap in HSE06 is 2.16 eV, and without phonons nothing is absorbed between the two.", "The transition across r²SCAN's least direct gap, at the zone-boundary point k = (0.5, 0, 0), is weak: its Kane energy 2|p|²/m is 0.04 eV, as a mean over polarisations. That is summed over the 2 transitions within about 0.03 eV of the lowest. The first transition at that point whose mean Kane energy is 1 eV or more lies 0.80 eV higher.", "Some polarisation reaches 1 per μm at 2.60 eV, and at 2.70 eV all of them do, a spread of 0.10 eV. The first polarisation lies along b and the last at 27° from a, 90° apart.", "Up to 10 eV, the mean ε₂, smoothed by 0.1 eV, has a peak of 12 at 5.8 eV.", "The mean index rises by 0.3235 from 656 to 486 nm, for an Abbe number of 5.9, which doesn't count, since the crystal absorbs at or near those wavelengths.", "Sunlight (AM1.5G) offers 11.3 mA/cm² above the band gap of 2.16 eV, of which a film 500 nm thick on a mirror, with no reflection at its front, absorbs 5.0 by direct transitions. With only the radiative loss of a perfect absorber with that gap, a film's efficiency would be 8.4%. With so indirect a gap a real film also absorbs with a phonon's help, as silicon does, and could be far more efficient.", "The remaining notes are on the crystal's structure and ground state.", "The crystal lies 7 meV per atom above another structure of this formula, one from the Materials Project in space group P2_13."]}, "run_times": {"this_property": ["HSE06 single point with band energies (20 atoms, 24 k-points, bands at 5 k-points): 16 s on 32 vCPUs (Intel Xeon).", "r²SCAN single point with independent-particle optics (20 atoms, 36 k-points, 18-point k-mesh for the optics, 171 bands, k·p interpolation between the k-points): 2.1 min on 4 vCPUs (Intel Xeon).", "r²SCAN single point with independent-particle optics (20 atoms, 36 k-points, 1 k-point for the optics, 55 empty bands): 31 s on 4 vCPUs (Intel Xeon).", "Together these used 19 vCPU-minutes."]}}